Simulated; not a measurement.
{"film": "CuAl2", "face": "θ-CuAl₂(101)", "precursor": "Cu(dmap)2", "co_reactants": ["Al(CH3CH(CH2)CH3)3"], "abbreviations": {"CH3CH(CH2)CH3": "isobutyl, C4H9", "Hdmap": "1-dimethylamino-2-propanol, C5H13NO", "dmap": "1-dimethylamino-2-propoxide, C5H12NO"}, "about": "A calculated cycle of thermal atomic layer deposition (ALD), in growth on one face of the film itself, so it says nothing of nucleation on another material. Its values are calculated, and use a measurement only where they say so. The precursor and the process may never have been tried, and volatility wasn't calculated. * marks an adsorbed species, (g) a gas and (s) a solid. Formulas show which atoms are joined, and no multiple bonds.", "caveat": "In rev-vdW-DF2's tests of this slab with Cl, CO and an adatom, a finer k-mesh than the energies' moved an energy of adsorption by up to 0.03 eV (2.5%), a wider cell (where the site was the same) by 0.01 eV (1.1%), and more held layers by 0.11 eV (10.4%), where the percentages are of those energies' mean size. By rev-vdW-DF2's static energies this ending would take up more Al even at the film's Al-poor limit, so a lone fragment here binds to a face that would probably be partly covered. The film is taken to be this form of the crystal, though it may grow in another, or be amorphous.", "series": ["Thermal ALD on θ-CuAl₂(101) with Al(CH3CH(CH2)CH3)3, in which the metal's precursor changes", "Thermal ALD on θ-CuAl₂(101) from Cu(dmap)2, in which the co-reactant changes", "Thermal ALD from Cu(dmap)2 and Al(CH3CH(CH2)CH3)3, in which the film or its face changes"], "conditions": "Cu(dmap)2 at 10 Pa for 2 s, then Al(CH3CH(CH2)CH3)3 at 100 Pa for 10 s, each followed by 5 s in vacuum.", "method": {"slab": "The slab was cut from the crystal at rev-vdW-DF2's lattice (a = 6.044, c = 4.870 Å), and is 6.3 Å thick, with its lowest 42% of atoms held and Al and Cu outermost. In rev-vdW-DF2 its surface energy is 20% above that of the lowest face that was tried, (001), at chemical potentials midway between those of the film's equilibria with its two neighbouring solids.", "dft": "Plane-wave PAW DFT in our DFT code. Each adsorbed fragment and each step was calculated alone on a slab about 11 to 14 Å wide. Learned potentials proposed poses and paths, and rev-vdW-DF2 gave the structures and the adsorbates' harmonic vibrations. r²SCAN+rVV10, optB88-vdW and RPBE are single points on those. optB88-vdW is close kin to rev-vdW-DF2, so their agreement shows little. RPBE has no dispersion, and can leave a molecule unbound on those structures, which acts as a false barrier to its landing, so its kinetics means little for bulky precursors.", "network": "The steps were listed by rule: the loss of each ligand, the scissions of small fragments, chosen transfers of H and of ligands, and the ways to volatile products. A step outside that list may be faster. A metal complex or silane that any of our cycles doses is taken only in the pose in which it lands, even where a step makes it on the face. Some have a form that is lower by 0.2 to about 2 eV, so such a step can be far too slow. A larger ligand breaks down only by the one or two routes that a rough search with the learned potential PET-MAD found easiest, and takes H in one order. That choice matters: for one Ru precursor, adding other cycles' carbon fragments cut the growth 7 to 600 times, and the precursor's own deposition thousands of times. The co-reactant by itself runs on all this cycle's steps, which depend on the precursor's ligands, so its own deposit, and whether growth counts as self-limited, can differ greatly between cycles on one face.", "rates": "Harmonic transition-state theory, on the adsorbates' own modes less a saddle's lowest, with those under 50 cm⁻¹ raised to that, and ideal gases with their full entropy. There's no tunnelling, and equivalent paths count once. Diffusion and a molecule's landing in its adsorbed state are assumed to have no barrier. An atom joins or leaves a solid, with no barrier, as a bare adatom. On a flat face a lone one usually lies well above the solid, so the last ligand may leave more easily at a real step or island. A metal atom can also do so with one of the face's O, as at a kink, and in a further run with one halogen. Either can give etching, which may or may not be real. Where DFT's layers of a compound film's own elements, or of Al or Zn, gather into islands, atoms also pass straight between those and the solids, which can speed etching as well as growth, though a step's values are a lone adatom's. Other atoms first have to leave theirs.", "simulation": "Our own mean-field rate equations, with 15 sites a nm² and nothing fitted to measurements, ran from the clean face for up to 100 cycles. Residues can go on building up for thousands, so even a growth that isn't marked as still changing may later fall, or stop. By-products never return, one with a metal, Si or B but no C or H leaves no faster than its vapour pressure in that functional allows (where it isn't also a reactant, and the calculated solids and 100 Pa of O2 can make it up; RPBE's is often many powers of ten above the others', and can give false etching), and the face keeps its structure. In a cycle, residues stay on top and block the face, and a solid that their chemical potentials favour is only noted. The precursor was also run by itself, on the steps that all its cycles on this face share, and once more with its metal's carbides, nitrides, oxides and phosphides free to grow and one atomic layer of the film within reach. Any carbon of its own can also become graphite, with no barrier, in a third such run, and in no other. In those three its own O, and its N except on a nitride, are crowded as its other fragments are. No other solid has a surface of its own, so the model can miss the growth of an oxide that ends a real window. The cycles ended sooner only where they repeated exactly, or were very slow to integrate. Any others are marked as still changing if their deposit varied by over 5% plus 0.005 atoms a nm² in the last 30, unless they swing. A swing's mean can depend on the time steps. The metal and each calculated compound of the film's two elements can grow, with no barrier to nucleation or to mixing, though a bare metal atom reaches a compound only through its pure solid, and one atomic layer of the earlier film can react in each cycle, or in the whole of a reactant's run by itself. Many windows rest on that depth. Bare foreign adatoms that are under 1e-20 a site name no solid, unless the face also holds islands of them, or bare carbon chains.", "crowding": "A fragment's binding weakens as in DFT's layers of it, or of one with the same two or more atoms other than H, and steeply beyond the densest, which a small cell can make too sharp for a large ligand. Any other, and NH3, is raised by the layer's spreading pressure times its van der Waals footprint, and if it's volatile by at most its binding. Any attraction in DFT's layers is left out, unless single atoms gather into islands. A gas with a calculated vapour pressure counts as volatile above 1e-4 Pa, a sharp switch that can itself start or stop the growth. Only this cycle's own layers lend their curves, so another cycle on this face may crowd the same fragment differently. A molecule that may lie on top of the layer takes almost no room, so one that evaporates slowly can pile up past a layer. A metal complex's saddle is raised as its reactants are, and any other by the mean of its two sides. There are no hydrogen bonds between unlike species, so NH3 and H2O are hindered too much. In 5678 of our rev-vdW-DF2 calculations of a fragment or a saddle in a layer of another, made after this rule was chosen, the mean rise was 0.52 eV, and 0.80 eV by this rule, whose mean error was 0.50 eV (77% of the rises' mean size). 40% of those layers were of O, CO, Cl or F, and 75% on pure metals. A full layer can jam, since a step's products need their whole size in it, which can give a false lack of growth. Growth can be very sensitive to those sizes: making one residue 7% smaller cut one cycle's a hundredfold, and giving fragments that differ only in H their own sizes, in place of one, moved some onsets by over 200 K, in several functionals alike. The model also assumes that H crowds only H, that bare metal atoms crowd only each other, that a co-reactant's own O, N, halogen, Si, B, Al or Zn species crowd only each other (but for O beside a halide or oxide precursor), and that all the rest crowd each other. In DFT's layers those groups do crowd each other. The assumption stands in for a real layer's defects and for reactions on top of it, so the groups' amounts can add up to more than a real face holds. One further run has a single group. Where a layer was calculated in two cells, and its lone fragment binds more strongly in the wider one than in the narrower, that gain is left out, as is any smaller repulsion."}, "checks_against_measurements": ["This model missed our pass mark against published processes (70% of each outcome right, and temperatures within 50 K, better than guessing their median and 75% in order). So did an earlier version, whose cases guided its changes. It ran at its own doses, on flat faces, and is fitted to no case, but wasn't built blind to any. Growth counted, self-limited or not, at any temperature that the paper tried, unless one foreign solid stayed favoured. The figures are rev-vdW-DF2's. Its new cases are too few for a pass. Of 6 processes that grew the metal, it grew it in 3, but all of those are just old cases with one more dose. In 6 that grew an oxide or a nitride, it grew no metal, but nothing else either. For 7 precursors, its temperatures of decomposition were a mean 219 K from the published ones (42% of the absolute temperature; +162 K with its sign), or 120 K (23%; +40 K) if their carbon can become graphite, against 85 K for guessing their median. Many of the published ones are only upper bounds, and one is disputed. On the old cases, which are no test of the changes, it grew the metal in 19 of the 24 that did (RPBE in 4, and rev-vdW-DF2 in 2 if every adsorbate crowds every other), and wrongly in 3 of the 11 that didn't. It was off by 78 K (16%; +58 K) in 18 lowest reported temperatures of growth, against 47 K for guessing, and by 267 K (50%; +255 K) in 8 of decomposition, or 126 K (24%; +37 K) with graphite, against 86 K. Temperatures outside 50 to 650 °C count as those ends, and without graphite 9 of the 15 precursors didn't decompose below 650 °C. Most of the processes that grew the metal burn the ligands of Ru, Rh or Ir, and none confirms the model's growth from a chloride, or of a silicide or an aluminide.", "The model also missed our pass mark on published processes for Co, Cu, Ni, Pt, W and four nitrides, with no silicide or aluminide among them. They were listed beforehand, but the model was then changed after runs on closely related cycles, and a few weren't calculated. In rev-vdW-DF2 it grew the metal in 13 of 15 that did (7 if every adsorbate crowds every other, and 4 in RPBE), though two of those were only a Cu precursor's own decomposition. The count stayed at 13 until more of nitrogen's steps were added, which made it 14, but that came after these results had been seen, so the gain is no test. It grew the metal in just 2 of 12 more that had been set aside as poorer tests. It grew a conducting nitride in 2 of 10 that did, and only from 450 °C. Of 28 that gave an oxide, another nitride or nothing, it wrongly grew the conductor in 11 (4 with that crowding), and nothing in 14. With O₂ or O₃ as the only co-reactant, all 12 processes of Co, Cu, Ni and W really gave oxides, but it gave the metal in 7. It was off by a mean 122 K (23% of the absolute temperature; +89 K with its sign) in 11 lowest reported temperatures of growth, most of all on the nitrides, against 79 K for guessing their median. In 11 temperatures of decomposition, many only bounds and none on Cu or Ni, it was off by 264 K (51%; +264 K), or 135 K (26%; +84 K) with graphite, against 66 K. Those figures count as 650 °C the 2 that didn't grow below that, and the 7 that didn't decompose (1 with graphite).", "Against the tabulated enthalpies of 26 whole reactions of 12 precursors (halides, carbonyls and RuO₄), for each molecule of precursor, the mean absolute error was 1.57 eV (47% of the mean size) in rev-vdW-DF2, 1.59 (47%) in r²SCAN+rVV10, 1.94 (57%) in optB88-vdW and 1.76 (52%) in RPBE. Every one was too far uphill in every method, so the methods' spread doesn't show this error. VASP repeated three of them in all but RPBE, and was a further 0.05 to 0.36 eV uphill (2% to 13% of the error). In rev-vdW-DF2, 93 differences between them of over 0.3 eV (5.1 on average) were 15% off, and 95% had the right sign. So rev-vdW-DF2 missed our pass mark (0.5 eV and 15%). For 3 that burn two precursors' ligands, the mean absolute error was 5.53 eV (8.9% of the mean size) in rev-vdW-DF2, 4.46 (7.1%) in r²SCAN+rVV10, 5.67 (9.1%) in optB88-vdW and 4.88 (7.8%) in RPBE. So rev-vdW-DF2 missed our pass mark (the same).", "Against 15 barriers of small molecules on Ru, Rh, Ir and NiAl, derived from measurements (three are those of functionals that match molecular beams, one of them RPBE), the mean absolute error was 0.41 eV (46% of the mean size) in rev-vdW-DF2, 0.50 (55%) in r²SCAN+rVV10, 0.35 (39%) in optB88-vdW and 0.16 (18%) in RPBE. On average rev-vdW-DF2 put the 7 from the gas 0.56 eV (77%) too low, the 5 splittings on the surface 0.29 eV (31%) too low and the 3 recombinations 0.28 eV (22%) too high. In rev-vdW-DF2, 29 differences between them of over 0.2 eV (0.87 on average) were 58% off, and 86% had the right sign. So rev-vdW-DF2 missed our pass mark (0.2 eV and 25%, with differences under 50% off and 85% right in sign). RPBE met it. Trends between faces are barely tested. No measured case had a halogen, a precursor or a large ligand, or was on Mo or a silicide.", "Against 9 binding energies of H, O and small molecules on Ru, Rh and Ir, derived from measurements, the mean absolute error was 0.33 eV (29% of the mean size) in rev-vdW-DF2, 0.49 (43%) in r²SCAN+rVV10, 0.33 (29%) in optB88-vdW and 0.29 (25%) in RPBE. In rev-vdW-DF2, all of them were too strong. RPBE's error is mostly that of NH₃ and two alkanes, which it binds too weakly or not at all. In rev-vdW-DF2, 7 differences between them of over 0.2 eV (0.61 on average) were 25% off, and 100% had the right sign. So rev-vdW-DF2 missed our pass mark (0.2 eV and 25%, with differences under 50% off and 85% right in sign). Trends between faces are barely tested. No measured case had a halogen, a precursor or a large ligand, or was on Mo or a compound."], "this_network": {"fragments": 107, "steps": {"with a saddle": 154, "with no saddle on their lowest proposed path": 2, "with an estimated top": 2}, "layers": 20}, "how_steps_are_given": "Each functional's list is the reaction energy and the barrier (electronic, in eV), and log10 of the rate constant per second at 200, 300 and 400 °C. All are for the bare face, and count from reactants that lie apart, so crowding changes them. A rate is the constant times each reactant's coverage, and a landing's is for one site at its dose's pressure. The bonds and the prefactor are rev-vdW-DF2's, and the prefactor goes with the electronic barrier at 300 °C. The lists of fastest steps rank only scissions, chosen transfers and desorption, and not additions or most other reverse steps, which may be faster.", "cycle": {"simulation": "rev-vdW-DF2's at 400 °C", "outcome": "no growth of CuAl2, with solid C favoured; the co-reactant by itself, from the clean face, goes on depositing its own metal", "route": "A closed route for one unit of film, which doesn't run at any useful rate. It's pieced together from the commonest steps in any of that simulation's cycles, with a preference for taking up a co-reactant and for ordinary by-products.", "net": {"reaction": "Cu(dmap)2(g) + 2 Al(CH3CH(CH2)CH3)3(g) → CuAl2(s) + Hdmap(g) + CH3N(CH3)CH2C(CH3)O(g) + 6 CH3C(CH2)CH3(g) + 3 H2(g)", "electronic energy, and free energy at 200, 300 and 400 °C with each gas at 1 bar, in eV": {"rev-vdW-DF2": [3.06, -3.82, -5.06, -6.3], "r²SCAN+rVV10": [3.86, -3.02, -4.26, -5.5], "optB88-vdW": [3.48, -3.4, -4.64, -5.88], "RPBE": [1.2, -5.68, -6.92, -8.16]}, "agreement": "The functionals agree on the sign at 300 °C, where they differ by up to 2.66 eV, or 51% of its mean size.", "by_other_methods": {"about": "Enthalpy at 298 K, partly from measurement. The gases and the solid's free atoms are in each method, in Gaussians, with rev-vdW-DF2's vibrations. The atoms condense by their elements' measured enthalpies of sublimation (CRC Handbook, 2000), and a compound forms from its elements in rev-vdW-DF2. It has no spin–orbit coupling, whose lowering of a heavy atom would put deposition further downhill. No rate or simulation uses it. Against the tabulated enthalpies of 12 reductions of gaseous halides and oxides by H₂, the mean absolute error was 0.46 eV (20% of the mean size) in ωB97M-V, 0.55 (23%) in ωB97M(2) and 0.35 (15%) in CCSD(T). So ωB97M-V missed our pass mark (0.5 eV and 15%). On the 26 reactions by which the slabs' methods were checked, the mean absolute error was 0.72 eV (21% of the mean size) in ωB97M-V, 0.85 (25%) in ωB97M(2) and 0.32 (9.4%) in CCSD(T). On the 3 that burn ligands, the mean absolute error was 1.68 eV (2.7% of the mean size) in ωB97M-V, 1.68 (2.7%) in ωB97M(2) and 0.32 (2.1%) in CCSD(T) (on the 1 that gave a value). No scored case had Rh or Ir.", "enthalpy_at_25_°C_eV": {"ωB97M-V": 3.23, "ωB97M(2)": 3.2}}}, "doses": [{"dose": "Cu(dmap)2", "sum": "1/5 CuAl2(s) + Cu(dmap)2(g) → 2/5 Cu3Al(s) + Hdmap(g) + CH3N(CH3)CH2C(CH3)O(g)", "steps": [{"step": "Cu(dmap)2(g) → Cu(dmap)2*", "rev-vdW-DF2": [-4.11, 0.0, 3.7, 3.7, 3.6], "r²SCAN+rVV10": [-4.27, 0.0, 3.7, 3.7, 3.6], "optB88-vdW": [-4.36, 0.0, 3.7, 3.7, 3.6], "RPBE": [-2.34, 0.0, 3.7, 3.7, 3.6]}, {"step": "Cu(dmap)2* → Cu(dmap)* + dmap*, with no saddle by assumption", "note": "Many starts of Cu(dmap)2* fell apart as they relaxed on the learned potential PET-MAD, so the simulation lets it split and rejoin with no saddle, beside any path that has one. DFT didn't test that.", "reaction_energy_eV": {"rev-vdW-DF2": -1.47, "r²SCAN+rVV10": -1.61, "optB88-vdW": -1.38, "RPBE": -1.08}}, {"step": "Cu(dmap)* → Cu* + dmap*", "rev-vdW-DF2": [-0.17, 0.39, 8.9, 9.5, 10.0], "r²SCAN+rVV10": [-0.01, 0.52, 7.4, 8.3, 9.0], "optB88-vdW": [-0.21, 0.35, 9.3, 9.9, 10.3], "RPBE": [-0.08, 0.31, 9.7, 10.2, 10.6], "bonds_at_the_saddle": "Cu–N 2.96 Å", "log10_prefactor": 12.9}, {"step": "dmap* → CH3N(CH3)CH2C(CH3)O* + H*", "rev-vdW-DF2": [0.7, 1.66, -2.6, 0.2, 2.2], "r²SCAN+rVV10": [0.46, 1.66, -2.6, 0.2, 2.2], "optB88-vdW": [0.79, 1.72, -3.2, -0.3, 1.7], "RPBE": [0.86, 1.67, -2.7, 0.1, 2.1], "bonds_at_the_saddle": "C–H 2.13 Å", "log10_prefactor": 14.8}, {"step": "dmap* + H* → Hdmap*", "rev-vdW-DF2": [0.94, 1.28, 0.6, 2.9, 4.5], "r²SCAN+rVV10": [1.03, 1.44, -1.1, 1.5, 3.3], "optB88-vdW": [1.04, 1.37, -0.4, 2.1, 3.8], "RPBE": [0.78, 1.22, 1.3, 3.5, 5.0], "bonds_at_the_saddle": "O–H 1.38 Å", "log10_prefactor": 14.2}, {"step": "Hdmap* → Hdmap(g)", "rev-vdW-DF2": [1.43, 1.43, 3.9, 6.3, 8.0], "r²SCAN+rVV10": [1.63, 1.63, 1.7, 4.6, 6.5], "optB88-vdW": [1.52, 1.52, 2.9, 5.5, 7.4], "RPBE": [0.16, 0.16, 13.0, 13.1, 13.1], "log10_prefactor": 18.9}, {"step": "CH3N(CH3)CH2C(CH3)O* → CH3N(CH3)CH2C(CH3)O(g)", "rev-vdW-DF2": [2.09, 2.09, -1.0, 2.7, 5.2], "r²SCAN+rVV10": [2.41, 2.41, -4.5, -0.2, 2.8], "optB88-vdW": [2.16, 2.16, -1.9, 2.0, 4.7], "RPBE": [0.48, 0.48, 13.0, 13.1, 13.1], "log10_prefactor": 21.0}, {"step": "Cu* → Cu(s)", "reaction_energy_eV": {"rev-vdW-DF2": 0.0, "r²SCAN+rVV10": 0.02, "optB88-vdW": -0.02, "RPBE": 0.13}}, {"step": "3/5 CuAl2(s) → 1/5 Cu3Al(s) + Al*", "times": "1/3", "reaction_energy_eV": {"rev-vdW-DF2": 0.17, "r²SCAN+rVV10": 0.07, "optB88-vdW": 0.18, "RPBE": 0.17}}, {"step": "4 Cu(s) + Al* → Cu4Al(s)", "times": "1/4", "reaction_energy_eV": {"rev-vdW-DF2": -0.59, "r²SCAN+rVV10": -0.56, "optB88-vdW": -0.6, "RPBE": -0.64}}, {"step": "3 Cu4Al(s) + Al* → 4 Cu3Al(s)", "times": "1/12", "reaction_energy_eV": {"rev-vdW-DF2": -1.33, "r²SCAN+rVV10": -1.38, "optB88-vdW": -1.21, "RPBE": -1.22}}]}, {"dose": "Al(CH3CH(CH2)CH3)3", "sum": "2/5 Cu3Al(s) + 2 Al(CH3CH(CH2)CH3)3(g) → 6/5 CuAl2(s) + 6 CH3C(CH2)CH3(g) + 3 H2(g)", "steps": [{"step": "Al(CH3CH(CH2)CH3)3(g) → Al(CH3CH(CH2)CH3)3*", "times": "2", "rev-vdW-DF2": [-1.13, 0.0, 4.8, 4.7, 4.7], "r²SCAN+rVV10": [-1.15, 0.0, 4.8, 4.7, 4.7], "optB88-vdW": [-1.31, 0.0, 4.8, 4.7, 4.7], "RPBE": [0.48, 0.48, -5.6, -4.6, -3.9]}, {"step": "Al(CH3CH(CH2)CH3)3* → Al(CH3CH(CH2)CH3)2* + CH3CH(CH2)CH3*", "times": "2", "rev-vdW-DF2": [-0.6, 0.06, 11.0, 11.2, 11.3], "r²SCAN+rVV10": [-0.83, 0.0, 11.9, 11.9, 11.9], "optB88-vdW": [-0.55, 0.09, 10.8, 10.9, 11.1], "RPBE": [-0.77, 0.21, 9.5, 9.9, 10.2], "bonds_at_the_saddle": "Al–C 2.10 Å", "log10_prefactor": 11.7}, {"step": "Al(CH3CH(CH2)CH3)2* → Al(CH3CH(CH2)CH3)* + CH3CH(CH2)CH3*", "times": "2", "rev-vdW-DF2": [-0.03, 0.51, 7.2, 8.1, 8.8], "r²SCAN+rVV10": [-0.21, 0.35, 8.9, 9.6, 10.0], "optB88-vdW": [0.1, 0.59, 6.4, 7.4, 8.2], "RPBE": [-0.27, 0.58, 6.5, 7.5, 8.3], "bonds_at_the_saddle": "Al–C 2.67 Å", "log10_prefactor": 12.6}, {"step": "Al(CH3CH(CH2)CH3)* → Al* + CH3CH(CH2)CH3*", "times": "2", "rev-vdW-DF2": [0.06, 0.76, 4.5, 5.9, 6.8], "r²SCAN+rVV10": [-0.02, 0.8, 4.1, 5.5, 6.5], "optB88-vdW": [0.06, 0.78, 4.3, 5.7, 6.7], "RPBE": [0.2, 0.97, 2.2, 4.0, 5.2], "bonds_at_the_saddle": "Al–C 2.37 Å", "log10_prefactor": 12.5}, {"step": "CH3CH(CH2)CH3* → CH3C(CH2)CH3* + H*", "times": "6", "rev-vdW-DF2": [0.55, 1.03, 3.1, 4.8, 6.0], "r²SCAN+rVV10": [0.52, 1.12, 2.2, 4.0, 5.3], "optB88-vdW": [0.56, 1.07, 2.7, 4.4, 5.7], "RPBE": [0.58, 1.19, 1.5, 3.4, 4.8], "bonds_at_the_saddle": "C–H 1.70 Å", "log10_prefactor": 13.9}, {"step": "CH3C(CH2)CH3* → CH3C(CH2)CH3(g)", "times": "6", "rev-vdW-DF2": [0.47, 0.47, 11.3, 11.9, 12.4], "r²SCAN+rVV10": [0.57, 0.57, 10.2, 11.0, 11.6], "optB88-vdW": [0.52, 0.52, 10.7, 11.5, 12.0], "RPBE": [-0.16, 0.0, 13.0, 13.1, 13.1], "log10_prefactor": 16.1}, {"step": "1/2 Cu3Al(s) + Al* → 3/2 CuAl(s)", "times": "4/5", "reaction_energy_eV": {"rev-vdW-DF2": -0.31, "r²SCAN+rVV10": -0.26, "optB88-vdW": -0.34, "RPBE": -0.3}}, {"step": "CuAl(s) + Al* → CuAl2(s)", "times": "6/5", "reaction_energy_eV": {"rev-vdW-DF2": -0.08, "r²SCAN+rVV10": 0.05, "optB88-vdW": -0.08, "RPBE": -0.08}}, {"step": "2 H* → H2*", "times": "3", "rev-vdW-DF2": [0.45, 1.13, 1.8, 3.9, 5.4], "r²SCAN+rVV10": [0.78, 1.2, 1.1, 3.3, 4.8], "optB88-vdW": [0.41, 1.2, 1.1, 3.3, 4.9], "RPBE": [0.34, 1.17, 1.5, 3.6, 5.1], "bonds_at_the_saddle": "H–H 1.23 Å", "log10_prefactor": 13.9}, {"step": "H2* → H2(g)", "times": "3", "rev-vdW-DF2": [0.04, 0.04, 11.5, 11.4, 11.4], "r²SCAN+rVV10": [0.04, 0.04, 11.6, 11.5, 11.4], "optB88-vdW": [0.06, 0.06, 11.4, 11.3, 11.3], "RPBE": [-0.01, 0.0, 12.1, 11.9, 11.7], "log10_prefactor": 11.8}]}]}, "competing_reactions": {"fastest_steps_of_each_reactant_and_ligand": {"Cu(dmap)2*": [{"step": "Cu(dmap)2* → Cu(dmap)* + dmap*, with no saddle by assumption", "values": "as above"}, {"step": "Cu(dmap)2* → Cu(dmap)* + dmap*", "rev-vdW-DF2": [-1.47, 0.22, 9.9, 10.3, 10.6], "r²SCAN+rVV10": [-1.61, 0.17, 10.4, 10.7, 10.9], "optB88-vdW": [-1.38, 0.21, 9.9, 10.3, 10.6], "RPBE": [-1.08, 0.31, 8.9, 9.5, 9.9], "bonds_at_the_saddle": "Cu–N 2.89 Å", "log10_prefactor": 12.2}, {"step": "Cu(dmap)2* + H* → Cu(dmap)* + Hdmap*", "note": "Its top isn't a converged saddle, but is held where a learned potential's was.", "rev-vdW-DF2": [-0.53, 5.1, 6.5, 7.5], "r²SCAN+rVV10": [-0.58, 0.79, 4.7, 6.1, 7.1], "optB88-vdW": [-0.35, 0.79, 4.7, 6.2, 7.2], "RPBE": [-0.3, 0.79, 4.7, 6.1, 7.1], "log10_prefactor": 13.1}, {"step": "Cu(dmap)2* → Cu(dmap)2(g)", "rev-vdW-DF2": [4.11, 4.11, -24.9, -17.5, -12.3], "r²SCAN+rVV10": [4.27, 4.27, -26.6, -18.9, -13.5], "optB88-vdW": [4.36, 4.36, -27.5, -19.6, -14.1], "RPBE": [2.34, 2.34, -6.1, -1.9, 1.0], "log10_prefactor": 18.7}], "Al(CH3CH(CH2)CH3)3*": [{"step": "Al(CH3CH(CH2)CH3)3* → Al(CH3CH(CH2)CH3)2* + CH3CH(CH2)CH3*", "values": "as above"}, {"step": "Al(CH3CH(CH2)CH3)3* → Al(CH3CH(CH2)CH3)3(g)", "rev-vdW-DF2": [1.13, 1.13, 6.3, 8.3, 9.7], "r²SCAN+rVV10": [1.15, 1.15, 6.1, 8.1, 9.5], "optB88-vdW": [1.31, 1.31, 4.4, 6.7, 8.3], "RPBE": [-0.48, 0.0, 13.0, 13.1, 13.1], "log10_prefactor": 18.2}], "dmap*": [{"step": "dmap* → CH3CHCH2N(CH3)CH3* + O*", "rev-vdW-DF2": [-0.69, 1.14, 2.2, 4.1, 5.5], "r²SCAN+rVV10": [-0.81, 0.94, 4.3, 5.9, 7.0], "optB88-vdW": [-0.81, 1.12, 2.5, 4.3, 5.7], "RPBE": [-0.42, 1.17, 1.9, 3.9, 5.3], "bonds_at_the_saddle": "C–O 2.32 Å", "log10_prefactor": 14.2}, {"step": "dmap* → CH3N(CH3)CH2C(CH3)O* + H*", "values": "as above"}, {"step": "dmap* → CH3N(CH2)CH2CH(CH3)O* + H*", "rev-vdW-DF2": [0.52, 1.68, -3.5, -0.6, 1.4], "r²SCAN+rVV10": [0.41, 1.48, -1.4, 1.1, 2.9], "optB88-vdW": [0.52, 1.79, -4.6, -1.6, 0.6], "RPBE": [0.57, 1.87, -5.5, -2.3, 0.0], "bonds_at_the_saddle": "C–H 1.64 Å", "log10_prefactor": 14.1}], "CH3CH(CH2)CH3*": [{"step": "CH3CH(CH2)CH3* → CH3C(CH2)CH3* + H*", "values": "as above"}]}, "the_precursor_alone": {"about": "One dose and purge of the precursor on the clean face at 400 °C, in rev-vdW-DF2's simulation.", "gases_given_off_less_taken_up_per_nm2": {"Cu(dmap)2(g)": -28, "Hdmap(g)": 24, "CH3N(CH3)CH2C(CH3)O(g)": 14, "CH3CHCHN(CH3)CH3(g)": 13, "CH3CHCH2(g)": 2.2, "H2(g)": 1.9, "CH3NCH2(g)": 1.7}, "left_on_each_nm2": {"O*": 15, "Cu*": 6.5, "Al(dmap)*": 2.5}, "one_of_its_routes": "1/5 CuAl2(s) + Cu(dmap)2(g) → 2/5 Cu3Al(s) + Hdmap(g) + CH3N(CH3)CH2C(CH3)O(g)", "steps": [{"step": "Cu(dmap)2(g) → Cu(dmap)2*", "values": "as above"}, {"step": "Cu(dmap)2* → Cu(dmap)* + dmap*, with no saddle by assumption", "values": "as above"}, {"step": "Cu(dmap)* → Cu* + dmap*", "values": "as above"}, {"step": "dmap* → CH3N(CH3)CH2C(CH3)O* + H*", "values": "as above"}, {"step": "dmap* + H* → Hdmap*", "values": "as above"}, {"step": "Hdmap* → Hdmap(g)", "values": "as above"}, {"step": "CH3N(CH3)CH2C(CH3)O* → CH3N(CH3)CH2C(CH3)O(g)", "values": "as above"}, {"step": "Cu* → Cu(s)", "values": "as above"}, {"step": "3/5 CuAl2(s) → 1/5 Cu3Al(s) + Al*", "times": "1/3", "values": "as above"}, {"step": "3 Cu(s) + Al* → Cu3Al(s)", "times": "1/3", "reaction_energy_eV": {"rev-vdW-DF2": -0.78, "r²SCAN+rVV10": -0.77, "RPBE": -0.78}}]}, "by_thermodynamics": {"about": "Each reactant's most favourable overall reaction by itself or with the film, whatever its rate, among the calculated solids and this network's gases, by rev-vdW-DF2's free energy at 300 °C.", "Cu(dmap)2": {"reaction": "53/3 CuAl2(s) + Cu(dmap)2(g) → 2/3 Al2O3(s) + 10/3 Al4C3(s) + 56/3 CuAl(s) + 2 AlN(s) + 12 H2(g)", "electronic energy, and free energy at 200, 300 and 400 °C with each gas at 1 bar, in eV": {"rev-vdW-DF2": [-14.65, -22.4, -23.42, -24.47], "r²SCAN+rVV10": [-16.7, -24.45, -25.47, -26.52], "optB88-vdW": [-17.44, -25.18, -26.21, -27.25], "RPBE": [-9.52, -17.27, -18.29, -19.34]}, "agreement": "The functionals agree on the sign at 300 °C, where they differ by up to 7.92 eV, or 34% of its mean size."}, "Al(CH3CH(CH2)CH3)3": {"reaction": "15 CuAl2(s) + Al(CH3CH(CH2)CH3)3(g) → 4 Al4C3(s) + 15 CuAl(s) + 27/2 H2(g)", "electronic energy, and free energy at 200, 300 and 400 °C with each gas at 1 bar, in eV": {"rev-vdW-DF2": [-0.11, -8.96, -10.18, -11.41], "r²SCAN+rVV10": [-1.22, -10.07, -11.29, -12.53], "optB88-vdW": [-2.21, -11.07, -12.28, -13.52], "RPBE": [4.14, -4.71, -5.93, -7.16]}, "agreement": "The functionals agree on the sign at 300 °C, where they differ by up to 6.35 eV, or 64% of its mean size."}}, "decomposition_in_the_gas": {"method": "Single points in Gaussian bases in our DFT code, on PBE0-D3(BJ) structures, for the single steps that a search with the learned potential OrbMol-v2 found likeliest. Saddles have transition-state theory's rates, and bonds that break without one a ceiling, from rejoining at every collision. The rates are for 10 Pa of the vapour in 100 Pa of N2, and are forward ones alone, so less is lost where the products rejoin. Surfaces, chains and routes of several steps aren't counted, and can be far faster. Against 5 measured rates of silanes' and aluminium alkyls' eliminations at high pressure, the rates were off by a mean factor of 18.1 in ωB97M-V, 19.8 in PBE0-D3(BJ) and 86.0 in r²SCAN-D4. As free-energy barriers, in ωB97M-V, 8 differences between them of over 0.2 eV (0.68 on average) were 29% off, and 100% had the right sign. So ωB97M-V missed our pass mark (tenfold, with differences under 50% off and 85% right in sign). No transition metal's rate was checked, nor the slowing at low pressure. These rates aren't in the simulation.", "Cu(dmap)2": {"fastest_at_400_°C": "Cu(dmap)2 → CuH(dmap) + CH3N(CH3)CH2C(CH3)O", "log10 of the calculated channels' forward rate per second at 200, 300 and 400 °C": {"ωB97M-V": [-3.4, -0.4, 1.7], "PBE0-D3(BJ)": [-2.5, 0.4, 2.4], "r²SCAN-D4": [-1.3, 1.3, 3.2], "ωB97M(2)": [-3.2, -0.2, 1.9]}}, "Al(CH3CH(CH2)CH3)3": {"fastest_at_400_°C": "Al(CH3CH(CH2)CH3)3 → AlH(CH3CH(CH2)CH3)2 + CH3C(CH2)CH3", "doubts": ["Some of these results are doubtful; see the notes after them."], "log10 of the calculated channels' forward rate per second at 200, 300 and 400 °C": {"ωB97M-V": [1.4, 3.6, 5.1], "PBE0-D3(BJ)": [2.2, 4.3, 5.7], "r²SCAN-D4": [3.6, 5.4, 6.4], "ωB97M(2)": [1.1, 3.3, 4.9], "CCSD(T)": [1.1, 3.3, 4.9]}, "notes_on_the_results": {"doubts": ["This molecule is one of the check's. At 140 °C and high pressure, ωB97M-V's rate for single molecules is 280 times too fast."]}}}}, "simulated_growth": {"about": "Simulated every 25 °C. Growth is the metal's atoms a nm² in the last cycle, and counts from 0.15. It's unlimited, as in chemical vapour deposition, if it's over 30 or if a dose of the precursor by itself still deposits over a quarter as much after 200 to 1,900 s of it, on the shared steps, which lack any traps or routes that this cycle's add. That deposit may then still be changing, by tenfold or more. What one reactant deposits otherwise is named at about that share, and etching is a net loss of the metal. Such rates assume an endless supply of gas. Self-limited growth needn't be saturated, since the cycle may clear the residues that stop a reactant by itself. A window is where growth is self-limited, the metal's share of the deposit is within 9 at.% of the film's, the precursor doesn't go on depositing with its residues, and no foreign solid is named. One is named only if it's favoured at the end of every dose (in unlimited growth, of the precursor's), among the elements and the incomplete set of compounds, nearly all binary, that were calculated. The face also has to hold over one atom a nm² of each of its foreign elements, even if only in whole ligands, so a solid may be favoured within a window too. Of several, the one that gains most for each of its atoms is named, though another may be more stable. All four functionals put every checked deposition from a halide, a carbonyl or RuO4 too far uphill, by about half of its enthalpy's mean size, so a lack of growth, or etching, may be false even where they agree.", "doubt": "As the precursor lands, a ligand already lets go of much of its hold on the metal, so its binding includes that, and its first barriers aren't those of the whole molecule. Whether a search finds such a form is partly chance, and can make similar precursors' binding differ by over 2 eV. The precursor's carbon has no sink in the model's main runs, so any that stays shuts the face, and limits the growth by assumption. A lack of deposition by the precursor alone, or a window's upper end, is therefore no sign that it's stable. In the other limit, if its carbon can also become graphite with no barrier, which may be too easy, the precursor alone still stops up to 650 °C in rev-vdW-DF2. Other residues, or fragments that don't reach bare C, can still shut the face, so that is no sign of stability either. Near or below the simulated amounts of Cu*, dmap* and O*, DFT's layers rebuild the face or react, so their saturation is unsure, and a real face may go on reacting.", "rev-vdW-DF2": {"outcomes": {"50 °C": "no growth of CuAl2, with solid C favoured", "75 to 500 °C": "no growth of CuAl2, with solid C favoured; the co-reactant by itself, from the clean face, goes on depositing its own metal", "525 to 650 °C": "no growth of CuAl2, with solid Al2O3 favoured; the co-reactant by itself, from the clean face, goes on depositing its own metal"}, "°C": [100, 150, 200, 250, 300, 350, 400], "Cu in a cycle": [0.0074, 0.056, 0.11, 0.044, 0.02, 0.017, 0.06], "Al in a cycle": [0.0067, 0.023, 0, 0, 0, 0, 0], "Cu from the precursor alone, with no sink for its carbon": [0, 0.012, 0.027, 0.027, 0.024, 0.013, 0.027], "Cu from the precursor alone, if its residues can form solids, and its carbon graphite, with no barrier": [0, 0.012, 0.027, 0.028, 0.026, 0.014, 0.0084], "atoms from Al(CH3CH(CH2)CH3)3 alone, in one dose after a long exposure of the clean face": [11, 320, 5100, 50000, 330000, 1400000, 2900000], "still_changing_in_the_last_cycle": "150 to 300 and 425 to 450 °C", "earlier_cycles_that_did_grow_where_the_last_doesn't,_if_ten_or_more": {"150 °C": 17, "175 °C": 35, "200 °C": 68, "225 °C": 57, "250 °C": 29, "275 °C": 18, "300 °C": 16, "325 °C": 10}, "C left in broken ligands by its first dose": [0.4, 1.0, 1.1, 0.012, 0.0088, 0.02, 0.034], "at_400_°C_where_the_cycles_give_no_growth": {"left_on_each_nm2": {"O*": 15, "Cu*": 6.5, "Al(dmap)*": 2.5}, "most_limiting_step": "None was confirmed. Making dmap* → CH3N(CH3)CH2C(CH3)O* + H* ten times faster both ways raises the growth a few cycles later from 0.059 to 0.46, the most of 9 tried that pile up no residue, but that gain fades. Over the last 20 of 200 more cycles the mean growth is 0.041 with that haste, and 0.032 without. No other step was followed so long."}}, "r²SCAN+rVV10": {"outcomes": {"50 °C": "no growth of CuAl2, with solid Al2O3 favoured", "75 °C": "no growth of CuAl2, with solid C favoured", "100 to 125 °C": "no growth of CuAl2, with solid C favoured; the co-reactant by itself, from the clean face, goes on depositing its own metal", "150 °C": "no growth of CuAl2, with solid AlN favoured; the co-reactant by itself, from the clean face, goes on depositing its own metal", "175 to 550 °C": "no growth of CuAl2, with solid C favoured; the co-reactant by itself, from the clean face, goes on depositing its own metal", "575 to 600 °C": "no growth of CuAl2, with solid AlN favoured; the co-reactant by itself, from the clean face, goes on depositing its own metal", "625 to 650 °C": "no growth of CuAl2, with solid Al2O3 favoured; the co-reactant by itself, from the clean face, goes on depositing its own metal"}, "°C": [100, 150, 200, 250, 300, 350, 400], "Cu in a cycle": [0, 0.016, 0, 0, 0, 0, 0], "Al in a cycle": [0, 0, 0, 0, 0, 0, 0], "Cu from the precursor alone, with no sink for its carbon": [0, 0.025, 0, 0, 0, 0, 0], "Cu from the precursor alone, if its residues can form solids, and its carbon graphite, with no barrier": [0, 0.025, 0, 0, 0, 0, 0], "atoms from Al(CH3CH(CH2)CH3)3 alone, in one dose after a long exposure of the clean face": [1.2, 42, 750, 8400, 65000, 360000, 1400000], "still_changing_in_the_last_cycle": "175 °C", "earlier_cycles_that_did_grow_where_the_last_doesn't,_if_ten_or_more": {"75 °C": 11, "100 °C": 10, "175 °C": 10, "200 °C": 12}, "C left in broken ligands by its first dose": [0.65, 1.4, 2.4, 0.33, 0, 0.0056, 0.0093], "at_400_°C_where_the_cycles_give_no_growth": {"left_on_each_nm2": {"O*": 15, "Cu*": 4.9, "Al(dmap)*": 2.5, "Al*": 0.97}, "most_limiting_step": "None was confirmed. Making Cu(dmap)2* → Cu(dmap)* + dmap* ten times faster both ways raises the growth a few cycles later from 8.8e-05 to 0.0004, the most of 15 tried that pile up no residue, but that gain fades. Over the last 20 of 200 more cycles the mean growth is 6.4e-05 with that haste, and 4e-05 without. No other step was followed so long."}}, "optB88-vdW": {"outcomes": {"50 °C": "no growth of CuAl2, with solid Al2O3 favoured", "75 to 200 °C": "no growth of CuAl2, with solid C favoured; the co-reactant by itself, from the clean face, goes on depositing its own metal", "225 °C": "unlimited growth, off the film's composition, with solid C favoured; the co-reactant by itself, from the clean face, goes on depositing its own metal", "250 °C": "growth, off the film's composition, with solid C favoured; the co-reactant by itself, from the clean face, goes on depositing its own metal", "275 to 500 °C": "no growth of CuAl2, with solid C favoured; the co-reactant by itself, from the clean face, goes on depositing its own metal", "525 to 650 °C": "no growth of CuAl2, with solid Al2O3 favoured; the co-reactant by itself, from the clean face, goes on depositing its own metal"}, "°C": [100, 150, 200, 250, 300, 350, 400], "Cu in a cycle": [0, 0.07, 0.084, 0.29, 0.043, 0.068, 0.013], "Al in a cycle": [0, 0.068, 0.072, 0, 0, 0, 0], "Cu from the precursor alone, with no sink for its carbon": [0, 0.03, 0.063, 0.026, 0.016, 0.028, 0.016], "Cu from the precursor alone, if its residues can form solids, and its carbon graphite, with no barrier": [0, 0.03, 0.063, 0.027, 0.016, 0.015, 0.0085], "atoms from Al(CH3CH(CH2)CH3)3 alone, in one dose after a long exposure of the clean face": [2.5, 76, 1400, 15000, 120000, 620000, 2400000], "still_changing_in_the_last_cycle": "175 to 300 and 350 to 400 °C", "earlier_cycles_that_did_grow_where_the_last_doesn't,_if_ten_or_more": {"150 °C": 11, "175 °C": 30, "200 °C": 73, "275 °C": 93, "300 °C": 44, "325 °C": 22, "350 °C": 16, "375 °C": 36, "400 °C": 25}, "C left in broken ligands by its first dose": [0, 4.8, 4.0, 0.026, 0, 0.015, 0.031], "at_200_°C_where_the_cycles_give_no_growth": {"left_on_each_nm2": {"O*": 14, "Al(dmap)*": 2.5, "Al*": 2.3, "Cu*": 1.0}, "most_limiting_step": "dmap* → CH3N(CH3)CH2C(CH3)O* + H*, in the dose and purge of Cu(dmap)2. Its barrier on the bare face is 1.72 eV. Made ten times faster both ways, it raises the growth a few cycles later from 0.073 to 0.7, the most of 5 tried that pile up no residue. Over the last 20 of 200 more cycles the mean growth is 0.47 with that haste, and 0.058 without."}}, "RPBE": {"outcomes": {"50 to 100 °C": "no growth of CuAl2, with solid Al2O3 favoured", "125 to 400 °C": "no growth of CuAl2, with solid C favoured", "425 to 650 °C": "no growth of CuAl2, with solid Al2O3 favoured"}, "°C": [100, 150, 200, 250, 300, 350, 400], "Cu in a cycle": [0, 0, 0, 0, 0, 0, 0], "Al in a cycle": [0, 0, 0, 0, 0, 0, 0], "Cu from the precursor alone, with no sink for its carbon": [0.029, 0, 0, 0, 0, 0, 0], "Cu from the precursor alone, if its residues can form solids, and its carbon graphite, with no barrier": [0.023, 0, 0, 0, 0, 0, 0], "earlier_cycles_that_did_grow_where_the_last_doesn't,_if_ten_or_more": {"100 °C": 11, "125 °C": 13, "150 °C": 11}, "C left in broken ligands by its first dose": [0.006, 0.0095, 0.015, 0, 0, 0, 0], "at_400_°C_where_the_cycles_give_no_growth": {"left_on_each_nm2": {"O*": 13, "Cu*": 5.6, "Al(dmap)*": 2.5, "Al*": 1.1}, "most_limiting_step": "None was confirmed. Making Cu(dmap)2* → Cu(dmap)* + dmap* ten times faster both ways raises the growth a few cycles later from 0.0016 to 0.0065, the most of 8 tried that pile up no residue, but that gain fades. Over the last 20 of 200 more cycles the mean growth is 0.001 with that haste, and 0.00055 without. No other step was followed so long."}}, "rev-vdW-DF2, if every adsorbate crowds every other": {"50 to 75 °C": "no growth of CuAl2, with solid Al2O3 favoured", "100 to 650 °C": "no growth of CuAl2, with solid Al2O3 favoured; the co-reactant by itself, from the clean face, goes on depositing its own metal"}}, "one_simulated_cycle": {"about": "Cycle 100 of rev-vdW-DF2's simulation at 400 °C, on each nm². Only the largest amounts are given.", "doses": [{"dose": "Cu(dmap)2", "gases_given_off_less_taken_up": {"CH3N(CH3)CH2C(CH3)O(g)": 0.072, "Cu(dmap)2(g)": -0.06, "Hdmap(g)": 0.048, "H2(g)": 0.012}, "left_after_its_purge": {"O*": 15, "Cu*": 6.5, "Al(dmap)*": 2.5}, "change_in_solids": {"Cu(s)": 0.063}}, {"dose": "Al(CH3CH(CH2)CH3)3", "gases_given_off_less_taken_up": {}, "left_after_its_purge": {"O*": 15, "Cu*": 6.5, "Al(dmap)*": 2.5}, "change_in_solids": {}}]}, "simulated_window_up_to_400_°C": {"rev-vdW-DF2": "none", "r²SCAN+rVV10": "none", "optB88-vdW": "none", "RPBE": "none", "agreement": "No functional has one.", "rev-vdW-DF2, if every adsorbate crowds every other": "none"}}